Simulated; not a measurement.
{"formula": "C19H15N3O", "space_group": "P-1", "property": "Bader charges", "method": {"name": "r²SCAN+rVV10, with Bader's analysis of the density", "program": "our DFT code", "known_error": "In our tests on over 100 crystals, our DFT code's and VASP's mean charges of an element differed by 0.01 e in the median, and by about 0.3 e at most, in perchlorates, where our DFT code's match a calculation with all the electrons."}, "notes": ["Sites are numbered by element in the order of the structure's list, and are given only where an element's atoms differ by 0.05 e or more.", "A Bader charge is not an oxidation state: in a salt it's usually smaller, and in an alloy it also counts how the atoms share the space.", "Our own script averages the atoms' charges, and gives any maximum of the density on a bond between two like atoms of a non-metal or metalloid to those atoms.", "The remaining notes are on the crystal's structure and ground state.", "In a crystal of molecules, the gap in r²SCAN+rVV10 was typically 35 to 45% narrower than by G₀W₀ in our tests."], "structure": {"cell": {"a": 7.24, "b": 7.704, "c": 12.844, "alpha": 81.6, "beta": 86.58, "gamma": 83.24}, "sites": [["C", "2i", 0.0623, 0.3084, 0.2834], ["C", "2i", 0.1549, 0.0687, 0.1708], ["C", "2i", 0.1894, 0.3257, 0.027], ["C", "2i", 0.2019, 0.1438, 0.0593], ["C", "2i", 0.2074, 0.168, 0.262], ["C", "2i", 0.2315, 0.1842, 0.5989], ["C", "2i", 0.2159, 0.7658, 0.131], ["C", "2i", 0.2389, 0.3923, 0.9242], ["C", "2i", 0.2318, 0.0136, 0.3504], ["C", "2i", 0.247, 0.0174, 0.4573], ["C", "2i", 0.258, 0.0265, 0.987], ["C", "2i", 0.2591, 0.8567, 0.3063], ["C", "2i", 0.2983, 0.2767, 0.8523], ["C", "2i", 0.2782, 0.829, 0.0174], ["C", "2i", 0.2831, 0.856, 0.5224], ["C", "2i", 0.3051, 0.0962, 0.8834], ["C", "2i", 0.2952, 0.6954, 0.3705], ["C", "2i", 0.3056, 0.7, 0.478], ["C", "2i", 0.3851, 0.2443, 0.2395], ["H", "2i", 0.0026, 0.0634, 0.1828], ["H", "2i", 0.0674, 0.7465, 0.1369], ["H", "2i", 0.1276, 0.1069, 0.6429], ["H", "2i", 0.1417, 0.4165, 0.0827], ["H", "2i", 0.1976, 0.322, 0.6091], ["H", "2i", 0.1988, 0.7707, 0.9642], ["H", "2i", 0.2338, 0.5329, 0.8991], ["H", "2i", 0.2938, 0.85, 0.6064], ["H", "2i", 0.2952, 0.6398, 0.1589], ["H", "2i", 0.3384, 0.3293, 0.7723], ["H", "2i", 0.3135, 0.5714, 0.3391], ["H", "2i", 0.332, 0.5767, 0.5302], ["H", "2i", 0.3516, 0.0056, 0.8276], ["H", "2i", 0.3707, 0.135, 0.6263], ["H", "2i", 0.424, 0.7796, 0.0034], ["O", "2i", 0.2245, 0.1779, 0.4888], ["N", "2i", 0.052, 0.5797, 0.7014], ["N", "2i", 0.2521, 0.893, 0.1979], ["N", "2i", 0.4725, 0.7006, 0.7744]], "relaxed_in": "r²SCAN+rVV10", "starting_structure": "a measured one from the Crystallography Open Database"}, "values": {"mean_charges_e": {"C": 0.21, "H": 0.05, "O": -1.16, "N": -1.23}, "charges_of_unlike_sites_e": {"C1": 0.98, "C2": 0.38, "C3": -0.06, "C4": -0.04, "C5": 0.22, "C6": 0.44, "C7": 0.37, "C8": -0.03, "C9": -0.03, "C10": 0.58, "C11": -0.02, "C12": 0.4, "C13": -0.03, "C14": 0.02, "C15": -0.01, "C16": -0.05, "C17": 0.0, "C18": -0.01, "C19": 0.97, "H1": 0.04, "H2": 0.04, "H3": 0.03, "H4": 0.04, "H5": 0.08, "H6": 0.02, "H7": 0.07, "H8": 0.07, "H9": 0.04, "H10": 0.07, "H11": 0.06, "H12": 0.06, "H13": 0.05, "H14": 0.04, "H15": 0.05}, "mean_basin_volumes_Å3": {"C": 9.4, "H": 6.4, "O": 15.0, "N": 18.6}}, "ground_state": {"method": "r²SCAN+rVV10", "program": "our DFT code", "energy_above_hull_meV_per_atom": 254, "magnetic_order": "none"}, "notes_on_the_results": {"notes": ["The remaining notes are on the crystal's structure and ground state.", "Its volume ends 8% smaller than in the measured structure from which it began. The calculation leaves out thermal and zero-point expansion."]}, "run_times": {"this_property": ["Our DFT code, r²SCAN+rVV10 single point with Bader charges (76 atoms, 60 k-points): 77 s on 16 vCPUs (Intel Xeon)."]}}